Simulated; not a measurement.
{"formula": "MgCoGa2", "space_group": "P2_1/c", "property": "magnetic ground state among collinear orders", "method": {"name": "r²SCAN", "program": "dft", "known_error": "On metals of V to Ni other than oxides and halides in our tests, it told rightly whether a magnet has a net moment or is an antiferromagnet in 82 of 96, made strong magnets' net moments 14% too large on average, and gave moments to 13 of 22 that have no magnetic order. Its competing phases and elements may have used any of our builds. Put on one zero, their energies agreed within 0.13 meV per atom in nine of ten, but about one magnetic run in fifty ended in another state."}, "notes": ["The moments are spins alone, and a site's is that within a sphere whose radius is about 0.4 of its atom's shortest bond.", "Plain r²SCAN's moments in the antiferromagnetic metals that we tested were about right where the measured ones are large, but 1 to 2 μB too high where those are about 2 μB or less. Plain r²SCAN also gives moments, small or large, to many metals that have no magnetic order."], "values": {"magnetic_order": "antiferromagnetic", "kind_of_order_is_decided_in_this_method": false, "net_moment_μB_per_formula_unit": 0.0, "site_moments_μB": {"Co": [0.18, -0.18]}}, "structure": {"cell": {"a": 5.114, "b": 7.18, "c": 7.975, "beta": 125.68}, "sites": [["Mg", "4e", 0.1817, 0.0442, 0.2974], ["Co", "4e", 0.2899, 0.1044, 0.6938], ["Ga", "4e", 0.2185, 0.7207, 0.0796], ["Ga", "4e", 0.3869, 0.1412, 0.0344]], "relaxed_in": "r²SCAN", "starting_structure": "a calculated one from the Open Quantum Materials Database"}, "ground_state": {"method": "r²SCAN", "program": "dft", "energy_above_hull_meV_per_atom": 0}, "notes_on_the_results": {"notes": ["The magnetic order is undecided, since the lowest states are too close to rank with confidence. The values are for one of them. Spins are opposed in all of the Co–Co pairs at 3.15 Å and in all at 4.01 Å. The spins form alternating (100) layers, 1.8 to 2.4 Å apart. DFT often gives a metal weak moments that the real one lacks, so this one's may not be real.", "This is the lowest state found from 14 collinear starts. With the full k-points, and relaxed only where that promised a gain, this state lies 0.1 meV per Co below the state without moments. Relaxing this order promised next to no gain, so its structure is the one to which the parallel start relaxed."]}}